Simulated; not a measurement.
{"formula": "CaCrO(AsO4)", "space_group": "P2_12_12_1", "property": "orbital make-up of the electronic states", "method": {"name": "r²SCAN+U (U = 1 eV on Cr), with Löwdin's projections of the states", "program": "our DFT code", "known_error": "In our tests on eleven compounds of Cr to Ni, VASP's U, which acts on other orbitals than our DFT code's, gave the d states 1 to 9 points more of the valence edge, in one made the lowest empty state another band's, and moved the d states' centre up by up to 0.4 eV and the anion's p down by up to 0.6 in the five where those were compared, while another choice of orbitals often changes a share by 10 to 60% of itself."}, "notes": ["Our DFT code projects the states on free atoms' orbitals, made orthogonal by Löwdin's method, and our own script averages over energy, so counts and shares are approximate.", "A shell's centre is the mean energy of the middle 80% of its filled states, over all its element's atoms, and its marks are the means around their 10% and 90% points. Its count includes its share of the bonds, so a formally empty shell has one too.", "What a shell has below the lowest energy that is counted, as in the 2s bands of N, O and F, is left out, so its count can be short.", "Energies are from the valence-band top, and states are counted down to −12 eV, or −17 for As 4s. A shell may have gaps between its marks, so its centre is a mean and needn't be a level. Weight in a distant band can pull a mark far out, and the centre too.", "The U lowers the filled states of the shell that it acts on and raises the empty ones, so these figures depend on its size.", "The shares of the highest filled and the lowest empty state are means over any states that are degenerate with them. Those within 0.3 eV can differ, since a flatter band nearby can outweigh that state.", "The rest of the states lies in shells that aren't named, such as most elements' outer s, or in no orbital, as between the atoms. Most metals' empty p shells aren't projected on, so their neighbours' counts and shares take in part of that weight.", "The empty d shell of Ca is projected on for the shares, and not for the counts.", "The d shell of Ca is wide enough to take in part of the neighbours' states, so its weight in the filled states can be too high.", "The remaining notes are on the crystal's structure and ground state.", "In our tests on oxides, the gap in r²SCAN with a U missed measured ones by 0.5 eV on average, and was about as often too wide as too narrow.", "r²SCAN+U can choose the wrong magnetic order, or give one to a crystal that really has none."], "caution": "The crystal's structure or ground state is in some doubt; see the notes after the results.", "structure": {"cell": {"a": 5.898, "b": 7.33, "c": 8.861}, "sites": [["Ca", "4a", 0.0201, 0.2214, 0.164], ["Cr", "4a", 0.2473, 0.2543, 0.5039], ["As", "4a", 0.0151, 0.5723, 0.7174], ["O", "4a", 0.0032, 0.1241, 0.4058], ["O", "4a", 0.0066, 0.8833, 0.8956], ["O", "4a", 0.0752, 0.7384, 0.5936], ["O", "4a", 0.2387, 0.0946, 0.6943], ["O", "4a", 0.2473, 0.5594, 0.8307]], "relaxed_in": "r²SCAN+U (U = 1 eV on Cr)", "starting_structure": "a calculated one from the Materials Project"}, "values": {"filled_shells": {"Cr 3d": {"electrons_per_atom": 4.1, "centre_eV": -2.7, "lower_mark_eV": -6.0, "upper_mark_eV": -0.5}, "As 4s": {"electrons_per_atom": 0.5, "centre_eV": -10.63, "lower_mark_eV": -10.8, "upper_mark_eV": -8.5}, "As 4p": {"electrons_per_atom": 1.2, "centre_eV": -6.99, "lower_mark_eV": -7.9, "upper_mark_eV": -4.8}, "O 2p": {"electrons_per_atom": 5.0, "centre_eV": -4.28, "lower_mark_eV": -7.6, "upper_mark_eV": -1.9}}, "shares_within_0.3_eV_of_the_valence_band_top_percent": {"O 2p": 50, "Cr 3d": 43, "Ca 3d": 2, "the rest": 4}, "shares_within_0.3_eV_of_the_conduction_band_bottom_percent": {"Cr 3d": 65, "O 2p": 14, "As 4s": 5, "As 4p": 2, "Ca 3d": 1, "the rest": 13}, "shares_of_the_highest_filled_state_percent": {"O 2p": 51, "Cr 3d": 43, "Ca 3d": 2, "the rest": 4}, "shares_of_the_lowest_empty_state_percent": {"Cr 3d": 67, "O 2p": 11, "As 4s": 6, "As 4p": 2, "Ca 3d": 1, "the rest": 14}}, "ground_state": {"method": "r²SCAN+U", "program": "our DFT code", "energy_above_hull_meV_per_atom": 68, "magnetic_order": "antiferromagnetic"}, "notes_on_the_results": {"notes": ["The remaining notes are on the crystal's structure and ground state.", "The crystal's relaxation moved far from the starting structure.", "In its magnetic order, a distortion shifts atoms by up to 0.02 Å, which is averaged out in the structure that is given."]}, "run_times": {"this_property": ["Our DFT code, r²SCAN+U single point with density of states, 2 runs (64 atoms, 36 k-points, 280-point k-mesh for the density of states, spin-polarised): 15 to 18 min each on 16 vCPUs.", "Of these, the runs added for the analysis of the shells (methods run: r²SCAN+U) used 4.8 vCPU-hours.", "Of these, the runs added for the analysis of the band edges (methods run: r²SCAN+U) used 3.9 vCPU-hours.", "A calculation may also rest on runs that weren't added for it."]}}